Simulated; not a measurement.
{"series": "Capture at the (0/-1) level of Zn_Ga in crystalline InGaZnO₄, with Ga and Zn ordered in rows, alone and with a neighbouring defect", "what_changes": "the neighbour", "about": "These values are gathered from the members' own records, and the series may have further members that aren't given here. A pair of members is compared in the methods that have both. The methods disagree on it if two put it in opposite orders, each by more than any stated margin, and it's otherwise too close to tell if one is within that margin. Signs are counted likewise. A percentage is null where the mean size is within the margin. Agreement between methods doesn't show that they're right.", "quantities": [{"quantity": "the level above the valence band, in eV", "methods_and_checks": ["DFT, in supercells of 120 to 224 sites, with the screened hybrid HSE06, r²SCAN with 1/ε∞ of exact exchange (DD-r²SCAN), the middle-range hybrid HISS and plain r²SCAN. Each has its own band edges and its own curves, along the line between the two charges' minima. A small v is a vacancy. HSE06's levels passed their lab check, missing 55 measured ones, mostly in Si, Ge and GaN, by 0.13 eV on average (10% of the gap), while HISS's and r²SCAN's failed it. HSE06's differences within a host missed by 0.14 eV, nearly their own mean size, its only three in oxides were about 0.4 eV too shallow, and no gate oxide or silicon nitride was checked."], "members": [{"member": "Zn_Ga", "HSE06": 0.64, "HISS": 1.15}, {"member": "Zn_Ga–v_Ga", "note": "Its own record has further notes.", "HSE06": 1.6, "DD-r²SCAN": 2.15}, {"member": "Zn_Ga–v_In", "note": "It lies on site 2 of In's 2 kinds (6 O at a mean 2.19 Å in the crystal). Its own record has further notes. The search for starts, in HSE06 or r²SCAN, met a state well under its own lowest Zn_Ga–v_In(0), at this charge or another, in which the host had rearranged further or another defect had formed. That state wasn't taken as a start.", "HSE06": 1.03, "DD-r²SCAN": 1.72, "HISS": 1.63}, {"member": "Zn_Ga–v_O", "note": "It lies on site 1 of O's 4 kinds (2 Ga and 2 Zn at a mean 1.99 Å in the crystal). 0 is never the stable charge. It's outside the gap in r²SCAN.", "HSE06": 2.86, "DD-r²SCAN": 3.56, "HISS": 3.59, "r²SCAN": 1.88}, {"member": "N_O–Zn_Ga", "note": "It lies on site 1 of O's 4 kinds (2 Ga and 2 Zn at a mean 1.99 Å in the crystal). 0 is never the stable charge. Its own record has further notes.", "DD-r²SCAN": 1.85, "HISS": 1.76, "r²SCAN": 0.63}, {"member": "Mg_Zn–Zn_Ga", "HSE06": 0.64, "HISS": 1.15, "r²SCAN": 0.19}, {"member": "Al_Ga–Zn_Ga", "DD-r²SCAN": 1.34, "HISS": 1.22}, {"member": "Zn_Ga–Zn_Ga", "note": "Its own record has further notes.", "HSE06": 0.73, "DD-r²SCAN": 1.37, "r²SCAN": 0.26}]}, {"quantity": "the mean of the two charges' relaxation energies, in eV", "methods_and_checks": ["DFT, in supercells of 120 to 224 sites, with the screened hybrid HSE06, r²SCAN with 1/ε∞ of exact exchange (DD-r²SCAN), the middle-range hybrid HISS and plain r²SCAN. Each has its own band edges and its own curves, along the line between the two charges' minima. A small v is a vacancy. These missed their lab check: 20 in HSE06, mostly in GaN, were too large by 0.17 eV on average (53% of their mean), as an offset and not a factor, though changes within a host were good to 28%."], "members": [{"member": "Zn_Ga", "note": "r²SCAN's rests on an extended curve.", "HSE06": 0.84, "DD-r²SCAN": 1.06, "HISS": 1.18, "r²SCAN": 0.41}, {"member": "Zn_Ga–v_Ga", "note": "Its own record has further notes.", "HSE06": 1.54, "DD-r²SCAN": 1.68, "r²SCAN": 1.04}, {"member": "Zn_Ga–v_In", "note": "It lies on site 2 of In's 2 kinds (6 O at a mean 2.19 Å in the crystal). Its own record has further notes.", "HSE06": 1.07, "DD-r²SCAN": 1.23, "HISS": 1.32}, {"member": "Zn_Ga–v_O", "note": "It lies on site 1 of O's 4 kinds (2 Ga and 2 Zn at a mean 1.99 Å in the crystal). 0 is never the stable charge. HSE06's and r²SCAN's rest on an extended curve.", "HSE06": 1.07, "DD-r²SCAN": 1.13, "HISS": 1.23, "r²SCAN": 0.94}, {"member": "N_O–Zn_Ga", "note": "It lies on site 1 of O's 4 kinds (2 Ga and 2 Zn at a mean 1.99 Å in the crystal). 0 is never the stable charge. Its own record has further notes.", "HSE06": 0.79, "DD-r²SCAN": 0.9, "HISS": 1.02}, {"member": "Mg_Zn–Zn_Ga", "note": "HSE06's and r²SCAN's rest on an extended curve.", "HSE06": 0.89, "HISS": 1.19, "r²SCAN": 0.39}, {"member": "Al_Ga–Zn_Ga", "note": "r²SCAN's rests on an extended curve.", "HSE06": 0.91, "DD-r²SCAN": 1.11, "HISS": 1.22, "r²SCAN": 0.42}, {"member": "Zn_Ga–Zn_Ga", "note": "Its own record has further notes. r²SCAN's rests on an extended curve.", "HSE06": 0.73, "DD-r²SCAN": 1.01, "HISS": 1.16, "r²SCAN": 0.37}]}, {"quantity": "the classical barrier to capturing an electron, in eV, where the level is in the gap and the curves give one under 2.5", "methods_and_checks": ["DFT, in supercells of 120 to 224 sites, with the screened hybrid HSE06, r²SCAN with 1/ε∞ of exact exchange (DD-r²SCAN), the middle-range hybrid HISS and plain r²SCAN. Each has its own band edges and its own curves, along the line between the two charges' minima. A small v is a vacancy. These missed their lab check: half of 16 in HSE06 were 0.12 to 2.3 eV where the measured activation energy is under 0.09, so a high one doesn't show that the real capture is slow."], "members": [{"member": "Zn_Ga"}, {"member": "Zn_Ga–v_Ga", "note": "Its own record has further notes. r²SCAN's rests on an extended curve.", "HSE06": 0.02, "DD-r²SCAN": 0.0, "r²SCAN": 0.01}, {"member": "Zn_Ga–v_In", "note": "It lies on site 2 of In's 2 kinds (6 O at a mean 2.19 Å in the crystal). Its own record has further notes. DD-r²SCAN's rests on an extended curve."}, {"member": "Zn_Ga–v_O", "note": "It lies on site 1 of O's 4 kinds (2 Ga and 2 Zn at a mean 1.99 Å in the crystal). 0 is never the stable charge.", "DD-r²SCAN": 0.08}, {"member": "N_O–Zn_Ga", "note": "It lies on site 1 of O's 4 kinds (2 Ga and 2 Zn at a mean 1.99 Å in the crystal). 0 is never the stable charge. Its own record has further notes."}, {"member": "Mg_Zn–Zn_Ga"}, {"member": "Al_Ga–Zn_Ga"}, {"member": "Zn_Ga–Zn_Ga", "note": "Its own record has further notes. HSE06's, HISS's and r²SCAN's rest on an extended curve. In HSE06 the carrier moves to other atoms on the way to the conduction band, and the curves follow it."}]}, {"quantity": "the classical barrier to capturing a hole, in eV, where the level is in the gap and the curves give one under 2.5", "methods_and_checks": ["DFT, in supercells of 120 to 224 sites, with the screened hybrid HSE06, r²SCAN with 1/ε∞ of exact exchange (DD-r²SCAN), the middle-range hybrid HISS and plain r²SCAN. Each has its own band edges and its own curves, along the line between the two charges' minima. A small v is a vacancy. These missed their lab check: half of 16 in HSE06 were 0.12 to 2.3 eV where the measured activation energy is under 0.09, so a high one doesn't show that the real capture is slow."], "members": [{"member": "Zn_Ga", "note": "DD-r²SCAN's, HISS's and r²SCAN's rest on an extended curve.", "HSE06": 0.0, "DD-r²SCAN": 0.03, "HISS": 0.0, "r²SCAN": 0.02}, {"member": "Zn_Ga–v_Ga", "note": "Its own record has further notes. HSE06's rests on an extended curve.", "HSE06": 0.01, "r²SCAN": 0.0}, {"member": "Zn_Ga–v_In", "note": "It lies on site 2 of In's 2 kinds (6 O at a mean 2.19 Å in the crystal). Its own record has further notes. HSE06's, DD-r²SCAN's and HISS's rest on an extended curve.", "HSE06": 0.0, "DD-r²SCAN": 0.08, "HISS": 0.03}, {"member": "Zn_Ga–v_O", "note": "It lies on site 1 of O's 4 kinds (2 Ga and 2 Zn at a mean 1.99 Å in the crystal). 0 is never the stable charge."}, {"member": "N_O–Zn_Ga", "note": "It lies on site 1 of O's 4 kinds (2 Ga and 2 Zn at a mean 1.99 Å in the crystal). 0 is never the stable charge. Its own record has further notes. DD-r²SCAN's and r²SCAN's rest on an extended curve.", "r²SCAN": 0.01}, {"member": "Mg_Zn–Zn_Ga", "note": "HSE06's, DD-r²SCAN's, HISS's and r²SCAN's rest on an extended curve.", "HSE06": 0.0, "DD-r²SCAN": 0.02, "HISS": 0.0, "r²SCAN": 0.02}, {"member": "Al_Ga–Zn_Ga", "note": "DD-r²SCAN's, HISS's and r²SCAN's rest on an extended curve.", "HSE06": 0.0, "DD-r²SCAN": 0.03, "HISS": 0.01, "r²SCAN": 0.02}, {"member": "Zn_Ga–Zn_Ga", "note": "Its own record has further notes. HSE06's, HISS's and r²SCAN's rest on an extended curve. In DD-r²SCAN the carrier moves to other atoms on the way to the valence band, and the curves follow it.", "HSE06": 0.01, "HISS": 0.01, "r²SCAN": 0.01}]}]}